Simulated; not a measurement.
{"formula": "PdTeSe", "space_group": "Pmn2_1", "property": "electric field gradients and quadrupole couplings", "method": {"name": "r²SCAN", "program": "dft", "known_error": "In our tests on 74 crystals, 83 quadrupole couplings of various elements lay typically 10% from the measured ones, and within 25% four times in five, though small ones can be far off."}, "notes": ["The gradients are for atoms at rest. Vzz is the tensor's principal value of largest size.", "Spin–orbit coupling is left out, which can move the gradients at and beside Te. In our tests it moved some heavy elements' by next to nothing, and Bi's in Bi₂Se₃ by over half."], "caution": "Some of these results are doubtful; see the notes after them.", "structure": {"cell": {"a": 4.019, "b": 5.236, "c": 6.659}, "sites": [["Pd", "2a", 0, 0.2411, 0], ["Te", "2a", 0, 0.4519, 0.379], ["Se", "2a", 0, 0.05, 0.6159]], "relaxed_in": "r²SCAN", "starting_structure": "a calculated one from the Alexandria database"}, "values": {"sites": {"Pd": {"Vzz_1e21_V_per_m2": null}, "Te": {"Vzz_1e21_V_per_m2": 41.7, "asymmetry": 0.38}, "Se": {"Vzz_1e21_V_per_m2": 27.1, "asymmetry": 0.36, "Vzz_axis": "towards a neighbouring Te"}}}, "ground_state": {"method": "r²SCAN", "program": "dft", "energy_above_hull_meV_per_atom": 46, "magnetic_order": "none"}, "notes_on_the_results": {"notes": ["In 10²¹ V/m², Vzz comes out as −1.06 (asymmetry 0.82) at Pd. That isn't given as a value, since it's what is left of large parts that cancel, on which our codes have disagreed.", "By Löwdin's projections, Se's p orbital along the axis of Vzz holds 1.21 electrons, and the two across it 1.58 each on average. These counts move charge from anions to cations, so they compare only between sites with like neighbours, and to about 0.03 electron. In our tests such counts followed large changes of a gradient, but not always those of about 10%.", "At Te, a coarser mesh of k-points may change the gradient by up to a quarter, or by 0.04 × 10²¹ V/m² where it is small.", "Where the asymmetry is near 1, Vzz's sign and axis say little.", "The remaining notes are on the crystal's structure and ground state.", "Another structure of this formula, one from the Materials Project in space group P3m1, lies 39 meV per atom below the crystal."]}, "run_times": {"this_property": ["r²SCAN single point with electric field gradients (6 atoms, 2,772 k-points): 34 s on 16 vCPUs (Intel Xeon).", "r²SCAN single point with electric field gradients (6 atoms, 1,344 k-points): 79 s on 4 vCPUs (Intel Xeon).", "r²SCAN single point (6 atoms, 630 k-points): 68 s on 4 vCPUs (Intel Xeon).", "Together these used 19 vCPU-minutes."]}}